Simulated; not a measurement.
{"formula": "YAuTe2", "space_group": "Ima2", "property": "band gap", "method": {"name": "HSE06, without phonons or spin–orbit coupling, but for the values that name the coupling", "program": "dft", "known_error": "In our tests on 27 semiconductors to which it gave under 1 eV, HSE06 missed the measured gap by 0.2 eV on average."}, "notes": ["HSE06's band edges were sought on its k-mesh, at points where the ground state's bands lie at or near their edges, and where its own levels pointed to a narrower gap. So a place that symmetry doesn't fix is usually taken from those bands, and is only rough.", "The change that spin–orbit coupling makes to the gap is from HSE06 made self-consistent with it.", "In our tests on 16 gaps under 4 eV, HSE06 with the coupling was 0.2 eV narrower than measured on average, and it can be 1 eV narrower in an ionic crystal.", "Coordinates of k are in the reciprocal axes of the conventional cell.", "The remaining notes are on the crystal's structure and ground state.", "The ground state's two gaps alone don't show whether spin–orbit coupling has inverted the bands."], "structure": {"cell": {"a": 8.139, "b": 4.108, "c": 13.119}, "sites": [["Y", "4b", 0.25, 0.0124, 0], ["Au", "4a", 0, 0, 0.1868], ["Te", "4a", 0, 0, 0.4119], ["Te", "4b", 0.25, 0.5642, 0.1835]], "relaxed_in": "r²SCAN+rVV10", "starting_structure": "a calculated one from the Alexandria database"}, "values": {"band_gap_eV": 0.49, "gap_type": "indirect", "valence_top_at": "near k = (0.3, 0, 0.5)", "conduction_bottom_at": "near k = (0.56, 0.47, 0)", "least_direct_gap_eV": 0.9, "least_direct_gap_at": "near k = (0.59, 0.46, 0)", "band_gap_with_spin_orbit_eV": 0.32, "least_direct_gap_with_spin_orbit_eV": 0.74}, "ground_state": {"method": "r²SCAN+rVV10", "program": "dft", "energy_above_hull_meV_per_atom": 32, "band_gap_eV": 0.24, "band_gap_with_spin_orbit_eV": 0.08, "magnetic_order": "none"}, "run_times": {"this_property": ["HSE06 single point with band energies, 8 runs (8 atoms): from 23 s (45 k-points, bands at 10 k-points) to 48 s (96 k-points, bands at 14 k-points) on 16 vCPUs (AMD EPYC), summing to 4.5 min.", "HSE06+SOC single point with band energies, 4 runs (8 atoms, 45 k-points): from 2.1 min (bands at 4 k-points) to 2.6 min (bands at 15 k-points) on 32 vCPUs (AMD EPYC), summing to 9.7 min.", "Together these used 6.3 vCPU-hours."]}}